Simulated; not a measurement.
{"formula": "Li7OsO6", "space_group": "P1", "property": "relaxed structure and formation energy", "method": {"name": "r²SCAN", "program": "dft", "known_error": "On oxides and halides in our tests, it missed measured formation enthalpies by 0.07 eV per atom and volumes by 1% on average. Its competing phases and elements may have used any of our builds. Put on one zero, their energies agreed within 0.13 meV per atom in nine of ten, but about one magnetic run in fifty ended in another state."}, "notes": ["A learned potential took the relaxation's first steps, and DFT finished it. No distortion of lower symmetry was looked for, except any that an order of spins or orbitals brings, so the crystal may be unstable against one.", "The values with spin–orbit coupling rest on a further run, with no atom moved and the spins started along c. All the others leave it out.", "The hull is built from a list of measured and predicted phases of these elements, in the same method. Most of those were relaxed by a learned potential and then loosely by DFT, which in a few left the potential's cell as it was.", "In our tests the cohesive energies of 22 transition metals missed by 0.4 eV per atom on average, and a compound carries its elements' errors in proportion.", "A label such as Li1 counts that element's sites, in the structure's order.", "The formation energy is relative to bcc Li, hcp Os and O₂ molecules.", "Our list of phases has no other structure of this formula, so none was compared.", "The relaxed crystal is itself among the listed phases, one from the Materials Project.", "Its gap is called direct or indirect in the zone of the magnetic cell, which is twice as large as the crystal's primitive cell and folds its bands.", "With spin–orbit coupling a gap in r²SCAN is usually too narrow, so it needn't be nearer the real one than the gap without.", "The magnetic orders were compared without spin–orbit coupling, which is strong on Os, and can change which is lowest.", "r²SCAN can choose the wrong magnetic order, or give one to a crystal that really has none."], "caution": "Some of these results are doubtful; see the notes after them.", "values": {"formation_energy_eV_per_atom": -1.88, "energy_above_hull_meV_per_atom": 2, "cohesive_energy_eV_per_atom": 4.47, "band_gap_eV": 1.56, "gap_is_direct": false, "least_direct_gap_eV": 1.61, "density_g_per_cm3": 4.54, "volume_Å3_per_atom": 8.75, "magnetic_order": "antiferromagnetic", "kind_of_order_is_decided_in_this_method": true, "net_moment_μB_per_formula_unit": 0.0, "formation_energy_with_spin_orbit_eV_per_atom": -1.881, "band_gap_with_spin_orbit_eV": 1.33, "dimensions_of_bonding": 3, "is_polar": true, "nearest_neighbours_Å": {"Li–O": 1.83, "Os–O": 1.96}, "neighbours": {"Li1, Li4 and Li6": "4 O at 1.85 to 2.04 Å [LiO₄, with angles of 89 to 124°]", "Li2": "6 O at 2.01 to 2.61 Å and 3 Li (1 at 2.41, 1 at 2.46 and 1 at 2.55 Å) [LiO₆ octahedron, uneven bonds, angles 73 to 108°]", "Li3 and Li7": "4 O at 1.83 to 1.99 Å [LiO₄ tetrahedron, angles 94 to 126°]", "Li5": "6 O at 2.05 to 2.43 Å [LiO₆ octahedron, uneven bonds, angles 73 to 103°]", "Os": "6 O at 1.96 to 2.03 Å [OsO₆ octahedron]", "O1": "6 Li at 1.99 to 2.12 Å and 1 Os at 2.03 Å", "O2": "5 Li (4 at 1.83 to 2.01 and 1 at 2.43 Å) and 1 Os at 1.96 Å", "O3": "6 Li (4 at 1.92 to 1.98, 1 at 2.28 and 1 at 2.61 Å) and 1 Os at 2.00 Å", "O4": "5 Li at 1.87 to 2.10 Å and 1 Os at 1.98 Å", "O5": "5 Li at 1.87 to 2.21 Å and 1 Os at 1.98 Å", "O6": "5 Li (3 at 1.85 to 1.87 and 2 at 2.12 to 2.35 Å) and 1 Os at 1.98 Å"}, "shortest_distances_of_other_pairs_Å": {"Li–Li": 2.24, "Li–Os": 2.61}, "lowest_mixture_of_other_formulas": [{"formula": "Li3OsO4", "space_group": "P-1", "share_of_atoms": 0.571, "formation_energy_eV_per_atom": -1.806, "structure_is_from": "our own calculations"}, {"formula": "Li2O", "space_group": "Fm-3m", "share_of_atoms": 0.429, "formation_energy_eV_per_atom": -1.982, "structure_is_from": "the Materials Project"}], "energy_above_that_mixture_meV_per_atom": 2}, "structure": {"cell": {"a": 5.28, "b": 5.368, "c": 5.767, "alpha": 90.95, "beta": 115.86, "gamma": 119.41}, "sites": [["Li", "1a", 0, 0, 0], ["Li", "1a", 0.04, 0.8528, 0.4264], ["Li", "1a", 0.1495, 0.2544, 0.7283], ["Li", "1a", 0.4512, 0.7512, 0.01], ["Li", "1a", 0.5921, 0.1297, 0.3782], ["Li", "1a", 0.6836, 0.3518, 0.0047], ["Li", "1a", 0.8959, 0.5978, 0.7419], ["Os", "1a", 0.3036, 0.5039, 0.3846], ["O", "1a", 0.1412, 0.7271, 0.1428], ["O", "1a", 0.1566, 0.5846, 0.6199], ["O", "1a", 0.4159, 0.3953, 0.1248], ["O", "1a", 0.4509, 0.2766, 0.6116], ["O", "1a", 0.768, 0.8648, 0.6053], ["O", "1a", 0.8484, 0.1288, 0.1793]], "relaxed_in": "r²SCAN", "before_relaxation": {"source": "a calculated one from the Materials Project", "space_group": "P1", "cell": {"a": 5.37, "b": 5.443, "c": 5.853, "alpha": 90.8, "beta": 115.98, "gamma": 119.39}, "sites": [["Li", "1a", 0, 0, 0], ["Li", "1a", 0.0358, 0.8552, 0.4219], ["Li", "1a", 0.1507, 0.2559, 0.7293], ["Li", "1a", 0.45, 0.7517, 0.0112], ["Li", "1a", 0.5922, 0.1302, 0.3799], ["Li", "1a", 0.6867, 0.3539, 0.0069], ["Li", "1a", 0.8946, 0.5984, 0.739], ["Os", "1a", 0.3035, 0.5046, 0.3851], ["O", "1a", 0.1409, 0.7269, 0.1413], ["O", "1a", 0.1563, 0.5856, 0.6182], ["O", "1a", 0.4171, 0.3961, 0.1272], ["O", "1a", 0.4513, 0.278, 0.613], ["O", "1a", 0.7651, 0.866, 0.6042], ["O", "1a", 0.8511, 0.1286, 0.1819]]}}, "notes_on_the_results": {"notes": ["Through its 4 to 6 O, each Li shares edges with 4 to 8 Li and 1 to 3 Os, and corners with 7 to 10 Li (Li–O–Li 87 to 175°) and 0 to 2 Os. Through its 6 O, Os shares edges with 11 Li, and corners with 10 Li.", "Without a U, the gap in r²SCAN of a compound with moments on an open d shell can be several times too narrow."]}, "run_times": {"relaxation_and_ground_state": ["The learned potential PET-MAD, first guess at the structure, which DFT may not use (14 atoms): 20 s on 4 vCPUs (AMD EPYC).", "r²SCAN single point, 5 runs (14 atoms): from 14 s to 28 s (both of those: 80 k-points, spin-polarised, light settings) on 4 vCPUs (Intel Xeon), summing to 1.9 min.", "r²SCAN single point, 11 runs (spin-polarised): from 8 s (14 atoms, 100 k-points, light settings) to 62 s (28 atoms, 196 k-points) on 16 vCPUs, summing to 3.3 min.", "r²SCAN relaxation (14 atoms, 100 k-points, spin-polarised, 6 steps): 41 s on 4 vCPUs (Intel Xeon 6975P-C).", "r²SCAN single point with band energies, 3 runs (28 atoms, spin-polarised): from 3 s (24 k-points, bands at 11 k-points) to 5 s (196 k-points, bands at 155 k-points) on one H100 GPU, summing to 11 s.", "r²SCAN single point with band energies (28 atoms, 196 k-points, bands at 76 k-points, spin-polarised): 54 s on 16 vCPUs (Intel Xeon).", "r²SCAN+SOC single point with band energies (28 atoms, 24 k-points, bands at 11 k-points): 67 s on 4 vCPUs (Intel Xeon 6975P-C).", "r²SCAN+SOC single point with band energies (28 atoms, 24 k-points, with a search for the band edges over many further k-points): 4 s on one H100 GPU.", "Together these used 83 vCPU-minutes and 15 s of an H100."]}}